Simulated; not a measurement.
{"material": "amorphous SiO₂/largely crystalline HfO₂ with an oxide layer of 50% Hg and 50% Sc", "family": "dipole layers between amorphous silica and largely crystalline hafnia", "design": {"dopant": "Sc", "codopant": "Hg", "share": 50}, "added_cations_1e14_per_cm2": {"Hg": 3.63, "Sc": 3.63}, "method": "Learned potentials made this structure. NEP89 quenched the two films, and PET-MAD relaxed them, and then, with every mass set to 25 u, melted the middle of the stack at 5000 K, held it at 3200 K for 4.5 ps, cooled it to 1400 K in 9 ps and then to 100 K, and relaxed it. r²SCAN at 500 eV (PAW, Γ point, dipole correction) then relaxed it for up to 12 steps, towards 0.12 eV/Å. Atoms tagged 0 stayed where the potentials put them, and those tagged 2 moved as one body. The undoped stacks' and crystalline oxides' values were calculated beforehand in the DFT code, with the same PAW files. A threshold shift is the vacuum step of a blank, which is the same stack with a layer of HfO₂, less this stack's.", "check_against_measurements": "This method missed its check: for six elements, differences between mean shifts were 0.32 V off, where 0.25 was allowed and predicting no change gives 0.44. That supports a large change's direction, and not its size. The other quantities are unchecked. No measured shift was compared for Hg. Measured with Sc alone, in other stacks: −0.05 V for a whole film of its oxide, with fixed charge taken out (Adachi et al., ECS Transactions 11(4), 157, 2007).", "limits": "There is no silicon channel, gate metal or fixed charge, and the layer was put at the interface by hand. The potentials have no explicit long-range electrostatics. PET-MAD's energies favour large dipoles more than r²SCAN's do, so it probably exaggerates differences between layers. The slab's free faces can set its gap. The melt's height is fixed by an assumed volume for each oxide, which the added thickness mostly repeats.", "note": "This is one small glass. Its step scatters from glass to glass by 0.6 to 1.2 V, depending on the layer, so only the mean of many is a prediction. A state's shares are as the DFT code divides it among the atoms, and another division would give other shares.", "zero_of_the_shifts": "The blank only adds HfO₂ to HfO₂, which should shift nothing, yet its vacuum step lies 0.26 ± 0.05 V from that of the stack with no layer, for an unknown cause. So the zero of these shifts is unsure by about that much, and those from the blank were mostly more negative than the measured ones.", "left_out_of_the_mean_because": "the gap was under 0.2 eV", "r2SCAN": {"vacuum_step_hafnia_less_silica_eV": -0.889, "slab_gap_eV": 0.027, "highest_filled_state_shares": {"O": 0.94, "Si": 0.0, "Hf": 0.04, "Hg": 0.02, "Sc": 0.0}, "lowest_empty_state_shares": {"O": 0.96, "Si": 0.01, "Hf": 0.03, "Hg": 0.0, "Sc": 0.01}, "threshold_shift_V": -0.077, "largest_force_left_eV_per_angstrom": 0.092, "dopants": {"Hg": {"effective_coordination_number": 1.51, "oxygen_bond_angstrom": 2.023, "share_of_its_oxygens_on_Si": 0.83, "share_of_its_oxygens_on_Hf": 0.0}, "Sc": {"effective_coordination_number": 4.92, "oxygen_bond_angstrom": 2.05, "share_of_its_oxygens_on_Si": 0.44, "share_of_its_oxygens_on_Hf": 0.67}}, "Si_O_Si_bridges": 39, "oxygens_on_one_Si": 18, "O_O_bonds": 0}, "structure_from_the_learned_potentials": {"cell_angstrom": [10.5, 10.5, 29.0], "elements": "O Si Si Si O O O Si O O O O O O O Si O O Si Si O O Si O O Si O O Si O Si O Si O Si O O O Si O O O O O Si Si O O O Si O O O O Si O O Si O O O O O Si O Si O Si Si Si O O O O Hf O O O Hf Hf O Hf O Hf Hf O O Hf O O O O Hf O O O O Hf Hf O O O Hf O O Hf O O O O Hf O Hf Hf O O Hf Hf Hf O O O O O O O O O Hf O O Hf Hf Hf Hf O O O O Hf O O O O Hg O O O O O O O Sc Sc O Hg Sc Hg O Hg Sc O", "tags": "000101011001010100111011011100010111100000010000100101010111101011000101121212111112222212121112122222221121222112121211212212111121221211222111111111111111111111", "positions_angstrom": [[7.743, 0.365, 5.634], [9.655, 6.299, 8.252], [7.18, 1.645, 6.509], [8.164, 8.143, 10.391], [1.966, 5.513, 5.836], [2.774, 3.882, 9.825], [10.245, 7.582, 7.468], [2.319, 9.212, 10.405], [1.661, 0.162, 10.949], [6.762, 8.245, 5.439], [7.498, 1.3, 8.087], [9.649, 0.679, 10.525], [8.402, 5.485, 7.602], [10.198, 0.197, 13.127], [0.429, 5.288, 8.174], [2.387, 3.014, 14.067], [3.124, 0.401, 6.86], [3.268, 7.054, 7.598], [1.193, 6.748, 11.984], [1.734, 3.943, 11.099], [6.983, 7.202, 10.83], [9.973, 4.476, 5.882], [5.682, 6.296, 11.117], [5.147, 6.997, 12.49], [5.882, 6.712, 7.427], [10.063, 6.845, 14.583], [9.082, 8.814, 11.543], [7.337, 9.586, 9.997], [1.796, 0.036, 7.73], [5.55, 1.588, 6.309], [4.544, 6.226, 8.185], [1.383, 7.983, 10.894], [3.195, 3.532, 8.277], [9.12, 7.101, 9.56], [7.382, 3.942, 18.206], [8.689, 4.222, 19.23], [3.548, 1.835, 14.006], [1.057, 1.199, 8.625], [6.973, 10.341, 8.636], [4.412, 6.795, 5.3], [4.245, 4.676, 7.802], [9.366, 8.758, 5.448], [4.045, 2.17, 8.385], [6.148, 4.792, 11.362], [7.913, 9.271, 6.028], [8.308, 4.665, 6.205], [7.144, 5.593, 5.401], [2.264, 9.379, 8.776], [0.72, 2.702, 10.811], [2.872, 6.86, 6.02], [5.365, 10.351, 8.278], [4.704, 6.433, 9.787], [7.734, 9.245, 7.677], [3.802, 9.176, 10.991], [6.051, 6.814, 5.815], [0.961, 2.326, 14.398], [7.751, 3.126, 6.179], [9.166, 10.403, 11.882], [5.884, 0.723, 15.772], [2.47, 6.619, 12.9], [9.008, 8.008, 15.046], [1.903, 3.441, 7.265], [0.888, 7.214, 15.53], [0.908, 4.65, 6.742], [0.96, 5.361, 11.125], [5.651, 6.889, 14.03], [0.64, 10.018, 6.759], [0.274, 8.526, 6.268], [4.538, 0.976, 7.427], [0.645, 1.218, 10.209], [1.712, 7.989, 5.63], [8.349, 2.797, 13.998], [5.759, 3.665, 15.464], [2.158, 5.797, 21.879], [7.302, 0.523, 17.47], [10.131, 2.302, 21.672], [3.558, 5.789, 18.1], [2.159, 9.298, 21.882], [4.958, 2.356, 19.562], [4.972, 5.65, 19.556], [6.229, 5.164, 17.923], [10.179, 5.821, 19.391], [0.819, 0.665, 20.025], [3.624, 9.296, 23.279], [6.289, 0.553, 22.177], [7.404, 2.304, 21.88], [4.876, 5.802, 21.695], [6.289, 7.551, 22.178], [2.884, 8.977, 18.966], [4.919, 0.55, 23.652], [8.214, 3.837, 16.814], [7.734, 4.053, 23.696], [10.151, 2.245, 19.522], [6.163, 4.059, 20.117], [8.804, 0.301, 16.016], [7.401, 9.303, 21.882], [5.583, 7.554, 19.954], [3.624, 2.296, 23.279], [8.881, 2.302, 23.26], [10.173, 7.552, 23.627], [7.733, 0.554, 23.695], [10.13, 5.801, 21.672], [3.623, 5.796, 23.277], [4.876, 9.302, 21.696], [1.053, 7.221, 19.95], [2.008, 0.338, 18.339], [2.476, 7.546, 23.696], [1.06, 5.485, 17.918], [2.476, 4.047, 23.695], [4.92, 7.548, 23.652], [1.044, 0.547, 22.16], [3.204, 7.993, 16.61], [2.291, 4.002, 18.472], [1.044, 4.046, 22.157], [3.588, 0.865, 19.481], [2.476, 0.546, 23.7], [4.445, 2.095, 15.798], [8.881, 5.8, 23.26], [7.803, 4.363, 14.972], [3.198, 0.604, 16.644], [10.174, 4.048, 23.628], [9.533, 5.365, 14.824], [10.172, 0.551, 23.628], [4.92, 4.05, 23.653], [7.938, 9.243, 17.954], [4.877, 2.303, 21.696], [0.782, 9.404, 17.454], [2.97, 3.876, 15.344], [4.762, 9.467, 19.571], [9.785, 7.209, 18.001], [2.159, 2.295, 21.881], [1.71, 7.563, 17.908], [1.044, 7.548, 22.157], [8.88, 9.301, 23.26], [9.416, 8.822, 16.829], [7.403, 5.802, 21.88], [10.446, 7.042, 12.992], [0.8, 4.056, 20.015], [7.734, 7.551, 23.694], [6.289, 4.052, 22.178], [10.129, 9.301, 21.672], [6.041, 0.58, 20.081], [5.502, 9.782, 17.792], [6.939, 5.996, 14.196], [1.653, 10.236, 13.653], [3.291, 9.303, 14.26], [4.441, 6.295, 14.941], [8.777, 1.3, 18.631], [7.77, 0.496, 12.449], [2.422, 3.681, 12.549], [3.604, 3.996, 19.98], [4.007, 3.074, 17.627], [9.626, 1.566, 14.616], [4.406, 9.522, 16.096], [6.533, 2.483, 18.191], [6.889, 9.76, 13.753], [4.594, 4.959, 16.405], [5.463, 2.901, 11.533], [5.803, 8.39, 14.742], [4.602, 0.527, 11.39], [2.711, 7.393, 14.675], [1.171, 2.295, 18.07]]}, "structure_after_r2SCAN": {"cell_angstrom": [10.5, 10.5, 29.0], "elements": "O Si Si Si O O O Si O O O O O O O Si O O Si Si O O Si O O Si O O Si O Si O Si O Si O O O Si O O O O O Si Si O O O Si O O O O Si O O Si O O O O O Si O Si O Si Si Si O O O O Hf O O O Hf Hf O Hf O Hf Hf O O Hf O O O O Hf O O O O Hf Hf O O O Hf O O Hf O O O O Hf O Hf Hf O O Hf Hf Hf O O O O O O O O O Hf O O Hf Hf Hf Hf O O O O Hf O O O O Hg O O O O O O O Sc Sc O Hg Sc Hg O Hg Sc O", "tags": "000101011001010100111011011100010111100000010000100101010111101011000101121212111112222212121112122222221121222112121211212212111121221211222111111111111111111111", "positions_angstrom": [[7.743, 0.365, 5.634], [9.655, 6.299, 8.252], [7.18, 1.645, 6.509], [8.159, 8.14, 10.374], [1.966, 5.513, 5.836], [2.765, 3.867, 9.825], [10.245, 7.582, 7.468], [2.317, 9.215, 10.397], [1.688, 0.178, 10.939], [6.762, 8.245, 5.439], [7.498, 1.3, 8.087], [9.667, 0.624, 10.5], [8.402, 5.485, 7.602], [10.281, 0.111, 13.078], [0.429, 5.288, 8.174], [2.307, 2.955, 14.008], [3.124, 0.401, 6.86], [3.268, 7.054, 7.598], [1.168, 6.722, 11.888], [1.688, 3.931, 11.058], [6.96, 7.238, 10.838], [9.973, 4.476, 5.882], [5.704, 6.249, 11.036], [5.096, 6.864, 12.411], [5.882, 6.712, 7.427], [10.077, 6.737, 14.542], [9.098, 8.755, 11.543], [7.365, 9.606, 10.006], [1.796, 0.036, 7.73], [5.55, 1.588, 6.309], [4.544, 6.226, 8.185], [1.342, 8.002, 10.87], [3.195, 3.532, 8.277], [9.107, 7.088, 9.56], [7.404, 3.789, 18.034], [8.732, 4.084, 19.012], [3.437, 1.75, 13.893], [1.057, 1.199, 8.625], [6.973, 10.341, 8.636], [4.412, 6.795, 5.3], [4.245, 4.676, 7.802], [9.366, 8.758, 5.448], [4.045, 2.17, 8.385], [6.221, 4.752, 11.165], [7.913, 9.271, 6.028], [8.308, 4.665, 6.205], [7.144, 5.593, 5.401], [2.264, 9.379, 8.776], [0.669, 2.698, 10.78], [2.872, 6.86, 6.02], [5.365, 10.351, 8.278], [4.684, 6.446, 9.772], [7.734, 9.245, 7.677], [3.784, 9.142, 11.011], [6.051, 6.814, 5.815], [0.887, 2.305, 14.4], [7.751, 3.126, 6.179], [9.219, 10.34, 11.853], [5.886, 0.603, 15.643], [2.478, 6.546, 12.76], [9.022, 7.892, 15.014], [1.903, 3.441, 7.265], [0.917, 7.085, 15.474], [0.908, 4.65, 6.742], [0.911, 5.351, 11.034], [5.666, 6.766, 13.914], [0.64, 10.018, 6.759], [0.274, 8.526, 6.268], [4.538, 0.976, 7.427], [0.648, 1.208, 10.196], [1.712, 7.989, 5.63], [8.403, 2.75, 13.781], [5.776, 3.526, 15.256], [2.2, 5.654, 21.676], [7.277, 0.42, 17.337], [10.173, 2.159, 21.469], [3.59, 5.668, 17.918], [2.201, 9.155, 21.678], [4.966, 2.213, 19.38], [5.015, 5.514, 19.362], [6.276, 5.017, 17.712], [10.199, 5.668, 19.226], [0.84, 0.5, 19.818], [3.666, 9.153, 23.076], [6.331, 0.41, 21.974], [7.446, 2.162, 21.676], [4.918, 5.66, 21.492], [6.331, 7.408, 21.974], [2.969, 8.808, 18.758], [4.961, 0.407, 23.448], [8.215, 3.586, 16.622], [7.776, 3.91, 23.493], [10.234, 2.114, 19.345], [6.218, 3.918, 19.894], [8.76, 0.149, 15.91], [7.443, 9.16, 21.679], [5.65, 7.401, 19.759], [3.666, 2.153, 23.076], [8.923, 2.159, 23.057], [10.215, 7.409, 23.423], [7.775, 0.411, 23.492], [10.172, 5.658, 21.469], [3.665, 5.654, 23.074], [4.918, 9.159, 21.493], [1.093, 7.089, 19.753], [2.078, 0.182, 18.153], [2.518, 7.403, 23.492], [1.068, 5.353, 17.74], [2.518, 3.904, 23.492], [4.962, 7.405, 23.449], [1.086, 0.404, 21.957], [3.253, 7.859, 16.449], [2.33, 3.874, 18.254], [1.086, 3.904, 21.954], [3.641, 0.689, 19.3], [2.518, 0.403, 23.497], [4.442, 1.965, 15.618], [8.923, 5.658, 23.056], [7.797, 4.235, 14.803], [3.259, 0.437, 16.482], [10.216, 3.905, 23.425], [9.542, 5.255, 14.769], [10.214, 0.408, 23.424], [4.962, 3.907, 23.45], [8.053, 9.236, 18.042], [4.919, 2.16, 21.493], [0.819, 9.259, 17.31], [2.958, 3.795, 15.282], [4.843, 9.302, 19.39], [9.752, 7.075, 17.878], [2.201, 2.152, 21.678], [1.744, 7.389, 17.727], [1.086, 7.405, 21.954], [8.922, 9.158, 23.056], [9.44, 8.734, 16.773], [7.445, 5.659, 21.677], [10.465, 6.973, 12.966], [0.845, 3.914, 19.809], [7.776, 7.408, 23.491], [6.331, 3.909, 21.975], [10.171, 9.158, 21.469], [6.096, 0.435, 19.844], [5.637, 9.514, 17.592], [6.963, 5.882, 14.028], [1.695, 10.088, 13.573], [3.349, 9.161, 14.132], [4.458, 6.178, 14.823], [8.817, 1.199, 18.459], [7.865, 0.45, 12.5], [2.33, 3.683, 12.532], [3.634, 3.856, 19.771], [4.073, 2.932, 17.449], [9.592, 1.473, 14.505], [4.472, 9.365, 15.922], [6.564, 2.328, 18.026], [6.918, 9.618, 13.624], [4.63, 4.823, 16.248], [5.569, 2.845, 11.369], [5.858, 8.254, 14.626], [4.681, 0.475, 11.329], [2.724, 7.264, 14.54], [1.246, 2.137, 17.897]]}, "run_times": ["melt and quench of 2 cells with the learned potential PET-MAD, 64 runs (162 atoms): 2,800 to 8,957 s each on 4 vCPUs (AMD EPYC, Intel Xeon).", "r²SCAN relaxation, 122 runs (162 atoms): 133 to 1,452 s each on 16 vCPUs (AMD EPYC, Intel Xeon).", "HSE06 single point, 2 runs (162 atoms): 422 to 810 s each on 16 vCPUs (AMD EPYC, Intel Xeon)."]}